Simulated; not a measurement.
{"formula": "FeSe2F2", "space_group": "Cmmm", "property": "plasma frequency and Fermi velocity", "method": {"name": "r²SCAN+rVV10", "program": "The DFT code and BoltzTraP2 26.3.1", "known_error": "In our tests on 28 metals, its plasma frequencies missed the measured ones by 13% in the median and were mostly too high, most of all in the magnets Fe and FeSn, at 1.7 and 2.6 times the measured."}, "notes": ["BoltzTraP2 interpolated the bands from 6260 irreducible k-points. The sums over the Fermi surface are at 300 K, without spin–orbit coupling. The plasma frequency is Drude's, unscreened. All electrons are taken to have one mean free path λ, which isn't calculated. Correlations that make electrons heavier are left out.", "These are the figures of the magnetic order that is given, and can change much with that order.", "The remaining notes are on the crystal's structure and ground state.", "Without a U, r²SCAN+rVV10 can turn an insulating oxide or halide with moments into a metal.", "r²SCAN+rVV10 can give a metal moments that are too large, or that the real one lacks, and can choose the wrong order."], "structure": {"cell": {"a": 7.502, "b": 7.514, "c": 6.694}, "sites": [["Fe", "4e", 0.25, 0.25, 0], ["Se", "4h", 0.2348, 0, 0.5], ["Se", "4j", 0, 0.2326, 0.5], ["F", "4g", 0.1962, 0, 0], ["F", "4i", 0, 0.304, 0]], "relaxed_in": "r²SCAN+rVV10", "starting_structure": "a calculated one from the Alexandria database"}, "values": {"plasma_frequency_eV": 4.32, "rms_fermi_velocity_1e5_m_per_s": 5.47, "resistivity_times_mean_free_path_1e-16_ohm_m2": 19.7, "lowest_plasma_frequency_eV": 1.03, "highest_plasma_frequency_eV": 5.26, "resistivity_times_mean_free_path_along_best_axis_1e-16_ohm_m2": 14.3, "resistivity_times_mean_free_path_along_worst_axis_1e-16_ohm_m2": 79.4}, "ground_state": {"method": "r²SCAN+rVV10", "program": "dft", "energy_above_hull_meV_per_atom": 254, "magnetic_order": "antiferromagnetic"}, "notes_on_the_results": {"notes": ["The plasma frequency is 5.26 eV along a, 5.24 along b and 1.03 along c, with a root mean square of 4.32. On their own k-mesh, these sums have 0.45 states per eV and atom at the Fermi level.", "The resistivity times λ is 14.3 × 10⁻¹⁶ Ω m² along a, 14.4 along b and 79.4 along c, with a harmonic mean of 19.7.", "The remaining notes are on the crystal's structure and ground state.", "The crystal's relaxation began in space group P4/mbm with 10 atoms in the primitive cell, and didn't keep that symmetry."]}, "run_times": {"this_property": ["r²SCAN+rVV10 single point with band energies, 17 runs (10 atoms, 500 k-points, spin-polarised): from 27 s (bands at 114 k-points) to 55 s (bands at 788 k-points) on 16 vCPUs (AMD EPYC), summing to 13 min.", "BoltzTraP2, band interpolation and Boltzmann transport, 4 runs (10 atoms, 12 bands): from 8 s (114 irreducible k-points) to 54 s (2,364 irreducible k-points) on 4 vCPUs (AMD EPYC), summing to 90 s.", "BoltzTraP2, band interpolation and Boltzmann transport (10 atoms, 12 bands, 6,260 irreducible k-points): 2.2 min on 32 vCPUs (Intel Xeon).", "Together these used 4.8 vCPU-hours."]}}